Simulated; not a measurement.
{"formula": "K6Cu2O5", "space_group": "C2/m", "property": "magnetic ground state among collinear orders", "method": {"name": "r²SCAN", "program": "dft", "known_error": "On insulators without a U in our tests, it told rightly whether a magnet has a net moment or is an antiferromagnet in 124 of 135, missed measured ordered moments by 0.4 μB on average, and gave an order to 9 of 22 that really have none. Its competing phases and elements may have used any of our builds. Put on one zero, their energies agreed within 0.13 meV per atom in nine of ten, but about one magnetic run in fifty ended in another state."}, "notes": ["The moments are spins alone, and a site's is that within a sphere whose radius is about 0.4 of its atom's shortest bond.", "A label such as O2 counts that element's sites, in the structure's order.", "r²SCAN binds monovalent Cu in oxides too weakly against divalent Cu and the metal, by about 0.1 eV for each Cu atom in our test against measurement. So it makes Cu₂O unstable against CuO and Cu, though the real one is stable."], "caution": "Some of these results are doubtful; see the notes after them.", "structure": {"cell": {"a": 6.753, "b": 11.245, "c": 6.586, "beta": 87.55}, "sites": [["K", "4g", 0, 0.2396, 0], ["K", "4h", 0, 0.2119, 0.5], ["K", "4i", 0.3465, 0, 0.6785], ["Cu", "4i", 0.2037, 0, 0.182], ["O", "2a", 0, 0, 0], ["O", "8j", 0.1792, 0.3673, 0.7111]], "relaxed_in": "r²SCAN", "starting_structure": "a calculated one, made by putting other elements into a structure from the Materials Project or the Crystallography Open Database and relaxing it with the learned potential PET-OMat"}, "values": {"magnetic_order": "antiferromagnetic", "kind_of_order_is_decided_in_this_method": true, "net_moment_μB_per_formula_unit": 0.0, "site_moments_μB": {"Cu": [0.5, -0.5], "O2": [0.15, -0.15]}, "list_of_orders": [{"order": "spins opposed in none of the Cu–Cu pairs at 3.71 Å, none at 4.61 Å, all at 4.84 Å and none at 6.34 Å", "energy_meV_per_magnetic_atom": -0.6}, {"order": "spins opposed in none of the Cu–Cu pairs at 3.71 Å, all at 4.61 Å, none at 4.84 Å and half at 6.34 Å", "energy_meV_per_magnetic_atom": -0.5}, {"order": "spins opposed in none of the Cu–Cu pairs at 3.71 Å, none at 4.61 Å, all at 4.84 Å and all at 6.34 Å", "energy_meV_per_magnetic_atom": -0.4}, {"order": "spins opposed in none of the Cu–Cu pairs at 3.71 Å, all at 4.61 Å, all at 4.84 Å and half at 6.34 Å", "energy_meV_per_magnetic_atom": 0.0}, {"order": "parallel spins", "energy_meV_per_magnetic_atom": 0}, {"order": "spins opposed in all of the Cu–Cu pairs at 3.71 Å, none at 4.61 Å, none at 4.84 Å and half at 6.34 Å", "energy_meV_per_magnetic_atom": 85}, {"order": "the ground state's order (spins opposed in all of the Cu–Cu pairs at 3.71 Å, all at 4.61 Å, all at 4.84 Å and none at 6.34 Å)", "energy_meV_per_magnetic_atom": 99}]}, "ground_state": {"method": "r²SCAN", "program": "dft", "energy_above_hull_meV_per_atom": 52}, "notes_on_the_results": {"notes": ["By their coarse meshes of k-points, the list's energies can be several meV off.", "Spins are opposed in all of the Cu–Cu pairs at 3.73 Å and in all at 4.58 Å. The spins form alternating (120) layers, 2.2 Å apart. The pairs that O bridges at over 140° are Cu–O–Cu at 3.73 Å (180°), all opposed.", "This is the lowest state found from 13 collinear starts. The list's distances and energies, per Cu, are from rougher runs with fewer k-points, on the structure relaxed from parallel spins. With the two compared states relaxed and with the full k-points, this state lies 18.9 meV per Cu below parallel spins. The order that is lowest in the list ends 18.3 meV per Cu above this one. The list leaves out further states, from +0.5 up.", "This order ends lower than in the list, after a relaxation that strains the crystal by up to 3.3% and shifts atoms by up to 0.14 Å.", "Without a U, the gap in r²SCAN of a compound with moments on an open d shell can be several times too narrow."]}}